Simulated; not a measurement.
{"formula": "ZnSnSbP", "space_group": "Cc", "property": "infrared spectrum", "method": {"name": "r²SCAN+rVV10, from the harmonic vibrations at Γ and the Born charges, with the response to a field in r²SCAN", "program": "dft", "known_error": "In our tests of r²SCAN on 200 measured infrared and Raman lines of 41 crystals, half of the frequencies were within 1.6% and nine in ten within 7%, soft ones worst, but no intensity was compared with a measurement."}, "notes": ["By symmetry, the optical modes are 10A′ + 11A″, seen in both Raman and infrared spectra.", "Only a few kinds of bond are examined in naming a mode's motion, so it may also stretch others.", "The lines are at their harmonic, transverse frequencies. Stability away from Γ wasn't calculated. Intensities are areas, averaged over directions and for a mole of the formula as it's written. A relative one has the largest as 100. Brackets give the direction of the field that is absorbed. Only the main shares of the kinetic energy are given.", "The values leave out spin–orbit coupling.", "The remaining notes are on the crystal's structure and ground state.", "Without spin–orbit coupling, a narrow gap in r²SCAN+rVV10 of a compound of Sb, Te, Hg or Tl can be too wide as well as too narrow."], "values": {"infrared_active_lines": 21, "strongest_line_cm-1": 322, "its_intensity_km_per_mol": 248, "total_intensity_km_per_mol": 907, "highest_polar_longitudinal_frequency_cm-1": 343, "lines": [{"frequency_cm-1": 60, "symmetry": "A′ (⊥ b)", "relative_intensity": 0, "raman_active": true, "kinetic_energy": "Sb 41%, Sn 32%, Zn 24%"}, {"frequency_cm-1": 60, "symmetry": "A″ (∥ b)", "relative_intensity": 0, "raman_active": true, "kinetic_energy": "Sb 41%, Sn 32%, Zn 23%"}, {"frequency_cm-1": 85, "symmetry": "A″ (∥ b)", "relative_intensity": 0, "raman_active": true, "kinetic_energy": "Sb 46%, Zn 26%, Sn 24%"}, {"frequency_cm-1": 86, "symmetry": "A′ (⊥ b)", "relative_intensity": 0, "raman_active": true, "kinetic_energy": "Sn 55%, Zn 21%, Sb 15%"}, {"frequency_cm-1": 90, "symmetry": "A″ (∥ b)", "relative_intensity": 0, "raman_active": true, "kinetic_energy": "Sn 48%, Zn 31%"}, {"frequency_cm-1": 92, "symmetry": "A′ (⊥ b)", "relative_intensity": 2, "raman_active": true, "kinetic_energy": "Zn 57%, P 15%"}, {"frequency_cm-1": 160, "symmetry": "A′ (⊥ b)", "relative_intensity": 0, "raman_active": true, "kinetic_energy": "Zn 66%, Sn 33%"}, {"frequency_cm-1": 160, "symmetry": "A″ (∥ b)", "relative_intensity": 1, "raman_active": true, "kinetic_energy": "Zn 73%, Sn 26%"}, {"frequency_cm-1": 172, "symmetry": "A″ (∥ b)", "relative_intensity": 5, "raman_active": true, "kinetic_energy": "Sb 60%, Sn 25%"}, {"frequency_cm-1": 172, "symmetry": "A′ (⊥ b)", "relative_intensity": 4, "raman_active": true, "kinetic_energy": "Sb 61%, Sn 22%"}, {"frequency_cm-1": 178, "symmetry": "A″ (∥ b)", "relative_intensity": 1, "raman_active": true, "kinetic_energy": "Sb 52%, Zn 33%"}, {"frequency_cm-1": 190, "symmetry": "A″ (∥ b)", "relative_intensity": 2, "raman_active": true, "kinetic_energy": "Sn 50%, Zn 34%"}, {"frequency_cm-1": 190, "symmetry": "A′ (⊥ b)", "relative_intensity": 17, "raman_active": true, "kinetic_energy": "Sb 42%, Sn 29%, Zn 28%"}, {"frequency_cm-1": 192, "symmetry": "A′ (⊥ b)", "relative_intensity": 16, "raman_active": true, "kinetic_energy": "Sb 51%, Zn 28%, Sn 21%"}, {"frequency_cm-1": 193, "symmetry": "A″ (∥ b)", "relative_intensity": 6, "raman_active": true, "kinetic_energy": "Sb 38%, Zn 32%, Sn 30%"}, {"frequency_cm-1": 299, "symmetry": "A″ (∥ b)", "relative_intensity": 54, "raman_active": true, "kinetic_energy": "P 87%", "motion": "stretches Zn–P"}, {"frequency_cm-1": 300, "symmetry": "A′ (⊥ b)", "relative_intensity": 45, "raman_active": true, "kinetic_energy": "P 87%"}, {"frequency_cm-1": 320, "symmetry": "A″ (∥ b)", "relative_intensity": 6, "raman_active": true, "kinetic_energy": "P 90%", "motion": "stretches Zn–P"}, {"frequency_cm-1": 322, "symmetry": "A′ (⊥ b)", "relative_intensity": 100, "raman_active": true, "kinetic_energy": "P 82%"}, {"frequency_cm-1": 330, "symmetry": "A″ (∥ b)", "relative_intensity": 41, "raman_active": true, "kinetic_energy": "P 86%", "motion": "stretches Zn–P"}, {"frequency_cm-1": 331, "symmetry": "A′ (⊥ b)", "relative_intensity": 65, "raman_active": true, "kinetic_energy": "P 78%, Zn 20%", "motion": "stretches Zn–P"}]}, "structure": {"cell": {"a": 8.429, "b": 8.431, "c": 7.268, "beta": 125.34}, "sites": [["Zn", "4a", 0, 0.1494, 0], ["Sn", "4a", 0.0378, 0.3886, 0.5008], ["Sb", "4a", 0.1316, 0.1097, 0.7513], ["P", "4a", 0.1564, 0.3652, 0.2499]], "relaxed_in": "r²SCAN+rVV10", "starting_structure": "a calculated one from the Open Quantum Materials Database"}, "ground_state": {"method": "r²SCAN+rVV10", "program": "dft", "energy_above_hull_meV_per_atom": 24, "magnetic_order": "none"}, "notes_on_the_results": {"notes": ["The Born charges, as means over directions and each element's atoms, are 1.70 for Zn, 2.20 for Sn, −1.38 for Sb and −2.52 for P. A line's dipole needn't follow from the mean Born charges, since their principal values run from −1.95 to −0.83 for Sb."]}, "run_times": {"this_property": ["r²SCAN+rVV10 finite-difference Γ-point phonons with their ground state (8 atoms, 200 k-points): 1.9 min on 16 vCPUs (AMD EPYC).", "r²SCAN DFPT permittivity and Born charges with their ground state (8 atoms, 200 k-points, further k-points of its own for the field's response): 2.3 min on 16 vCPUs (AMD EPYC).", "Together these used 68 vCPU-minutes."]}}